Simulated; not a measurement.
{"formula": "Ca2RuN2", "space_group": "C2/m", "property": "Mössbauer parameters", "of": {"nucleus": "99Ru"}, "method": {"name": "r²SCAN", "program": "dft", "known_error": "In our tests its isomer shifts missed 11 measured ones by 0.06 mm/s on average, of a range of 1.9."}, "notes": ["The parameters are for atoms at rest. Velocities are for the γ ray of 89.4 keV. The coupling is eQVzz, for the excited level's tabulated quadrupole moment Q of +231 mb (Stone, IAEA, INDC(NDS)-0833, 2021).", "The hyperfine field rests on the calculated magnetic order, leaves out its orbital and dipolar parts, which can be as large, and isn't given as a value. In our tests on two oxides, with parallel spins, it was 0.9 and 2.9 times the measured one.", "The isomer shift is against Ru metal, from the density at the nucleus by a straight line that is fitted to the measured shifts of 11 sites. Four of those are complex ions, which we calculated in salts of our own choice. We haven't compared this nucleus's calculated couplings with measured ones.", "The gradients are those of the magnetic state, whose order, uneven filling of the orbitals or slight distortion can give a site a gradient or an asymmetry that the structure's symmetry forbids.", "The gradient at Ru depends on how its open d shell is filled, which spin–orbit coupling, left out here, can change. In our tests on four salts of Fe with nearly degenerate d orbitals, the splittings were mostly 1.6 to 3 times too large.", "The remaining notes are on the crystal's structure and ground state.", "r²SCAN can give a metal moments that are too large, or that the real one lacks, and can choose the wrong order."], "caution": "The crystal's structure or ground state is in some doubt; see the notes after the results.", "values": {"sites": {"Ru": {"isomer_shift_mm_per_s": 0.02, "quadrupole_coupling_mm_per_s": -1.16, "Vzz_1e21_V_per_m2": -14.9, "asymmetry": 0.36, "Vzz_axis": "at 15° to its shortest bond (to N)", "contact_hyperfine_field_T": null}}}, "structure": {"cell": {"a": 10.937, "b": 4.949, "c": 6.662, "beta": 118.84}, "sites": [["Ca", "4i", 0.0299, 0, 0.2677], ["Ca", "4i", 0.3211, 0, 0.8886], ["Ru", "4i", 0.3657, 0, 0.3752], ["N", "4i", 0.1833, 0, 0.1114], ["N", "4i", 0.4882, 0, 0.7175]], "relaxed_in": "r²SCAN", "starting_structure": "a calculated one from the Alexandria database"}, "ground_state": {"method": "r²SCAN", "program": "dft", "energy_above_hull_meV_per_atom": 84, "magnetic_order": "antiferromagnetic"}, "notes_on_the_results": {"notes": ["At Ru the calculation gives a contact hyperfine field of size 19.8 T.", "By Löwdin's projections, Ru's d orbitals hold 6.96 electrons, and dxy + dx²−y² − (dxz + dyz)/2 − dz² is +0.52, with z along the axis of Vzz. These counts move charge from anions to cations, so they compare only between sites with like neighbours, and to about 0.03 electron. A positive imbalance makes Vzz more positive, but uneven p orbitals, which aren't counted, often outweigh it.", "The remaining notes are on the crystal's structure and ground state.", "The ground state leaves out spin–orbit coupling, which is strong on Ru, and can change or remove the moments, and with them the order and any gap."]}, "run_times": {"this_property": ["r²SCAN single point with electric field gradients, 2 runs (20 atoms, spin-polarised): 37 s (280 k-points) and 68 s (600 k-points) on 16 vCPUs (AMD EPYC).", "r²SCAN single point (20 atoms, 280 k-points, spin-polarised): 58 s on 16 vCPUs (AMD EPYC).", "Together these used 43 vCPU-minutes."]}}